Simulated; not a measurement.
{"formula": "Mg2Ga2Se3S2", "space_group": "P-3m1", "property": "refractive index and optical absorption", "method": {"name": "r²SCAN+rVV10 by independent particles, moved to HSE06's gap, without excitons, local fields, phonons or spin–orbit coupling", "program": "dft", "known_error": "In our tests on 54 crystals with direct gaps over 1.2 eV, it missed the refractive index measured below the gap by 3% on average, while Abbe numbers were about a quarter too high, and absorption near the edge was often only half the measured."}, "notes": ["Local fields would lower the index and the absorption most for light polarised perpendicular to its layers. In our tests on four layered semiconductors, that index less the one within the layers was 0.2 to 0.6 too high, so a large birefringence may be half the real one, and a small one many times too small or of the wrong sign.", "The onsets share the error of HSE06's gap. In our tests on 150 semiconductors to which it gave 1 to 4 eV, HSE06 missed the measured gap by 0.3 eV on average, and was up to about 1 eV too narrow in ionic ones.", "The remaining notes are on the crystal's structure and ground state.", "The gap in r²SCAN+rVV10 is typically 20 to 30% too narrow, by our tests."], "caution": "Some of these results are doubtful; see the notes after them.", "values": {"refractive_index_at_long_wavelengths": 2.44, "electronic_permittivity": 5.98, "refractive_index_at_589_nm": 2.6, "refractive_index_at_589_nm_by_polarisation": {"across c": 2.57, "along c": 2.65}, "birefringence_at_long_wavelengths": 0.053, "birefringence_at_589_nm": 0.08, "abbe_number": null, "onset_of_direct_absorption_at_1_per_μm_eV": 2.62, "onset_above_band_gap_eV": 1.03, "onset_of_direct_absorption_at_10_per_μm_eV": 3.5, "direct_absorption_at_589_nm_per_μm": 0.24, "efficiency_of_an_ideal_solar_cell_0.5_μm_thick_by_direct_absorption_percent": 11.2}, "structure": {"cell": {"a": 3.82, "c": 15.666}, "sites": [["Mg", "2d", "1/3", "2/3", 0.1025], ["Ga", "2d", "1/3", "2/3", 0.6757], ["Se", "1a", 0, 0, 0], ["Se", "2d", "1/3", "2/3", 0.3948], ["S", "2d", "1/3", "2/3", 0.8153]], "relaxed_in": "r²SCAN+rVV10", "starting_structure": "a calculated one, made by putting other elements into a structure from the Materials Project or the Crystallography Open Database and relaxing it with the learned potential PET-OMat"}, "ground_state": {"method": "r²SCAN+rVV10", "program": "dft", "energy_above_hull_meV_per_atom": 4, "magnetic_order": "none"}, "notes_on_the_results": {"notes": ["Every transition is moved up by 0.43 eV, which makes the least direct gap 1.59 eV, as in HSE06. That is also its band gap.", "The transition across r²SCAN+rVV10's least direct gap, at Γ, is weak: its Kane energy 2|p|²/m is 0.51 eV, as a mean over polarisations (0.77 across c and 0.00 along c). That is summed over the 2 transitions within about 0.03 eV of the lowest. The first transition at that point whose mean Kane energy is 1 eV or more lies 0.92 eV higher.", "Direct absorption that is under 1 per μm, but can still matter in a thick piece, begins at the least direct gap of 1.59 eV.", "Some polarisation reaches 1 per μm at 2.55 eV, and at 2.66 eV all of them do, a spread of 0.11 eV. By axis, it is first reached at 2.66 eV across c and 2.55 eV along c.", "Up to 9 eV, the mean ε₂, smoothed, has peaks of 12 at 5.6 eV and 10 at 7.1 eV.", "Light of 589 nm lies above the direct gap, so the index there is the real part of a complex one, which we haven't tested and which can change fast with the wavelength. The mean index rises by 0.1633 from 656 to 486 nm, for an Abbe number of 9.8, which doesn't count, since the crystal absorbs at or near those wavelengths.", "Sunlight (AM1.5G) offers 25.7 mA/cm² above the band gap of 1.59 eV, of which a film 500 nm thick on a mirror, with no reflection at its front, absorbs 9.6. With only the radiative loss of a perfect absorber with that gap, a film's efficiency would be 11.2%.", "Spin–orbit coupling, which is left out, narrows the least direct gap by 0.13 eV, and may move the onsets by as much."]}, "run_times": {"this_property": ["HSE06 single point with band energies (9 atoms, 98 k-points, bands at 1 k-point): 24 s on 16 vCPUs (AMD EPYC).", "r²SCAN+rVV10 single point with independent-particle optics, 2 runs (9 atoms, 144 k-points): 17 s (1 k-point for the optics, 14 empty bands) and 2.7 min (38 empty bands) on 4 vCPUs (AMD EPYC).", "Together these used 18 vCPU-minutes."]}}